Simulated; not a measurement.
{"formula": "LiSr3AuO6", "space_group": "R-3c", "property": "relaxed structure and formation energy", "method": {"name": "r²SCAN", "program": "our DFT code", "known_error": "On oxides and halides in our tests, it missed measured formation enthalpies by 0.07 eV per atom and volumes by 1% on average. Its competing phases and elements may have used any of our builds. Put on one zero, their energies agreed within 0.13 meV per atom in nine of ten, but about one magnetic run in fifty ended in another state."}, "notes": ["A learned potential took the relaxation's first steps, and DFT finished it. No distortion of lower symmetry was looked for, except any that an order of spins or orbitals brings, so the crystal may be unstable against one.", "The values with spin–orbit coupling rest on a further run, with no atom moved. All the others leave it out. In our tests on six compounds, our DFT code and VASP differed by 0.01 eV per atom on average in the coupling's effect on the formation energy.", "The hull is built from a list of measured and predicted phases of these elements, in the same method. Most of those were relaxed by a learned potential and then loosely by DFT, which in a few left the potential's cell as it was.", "In our tests the cohesive energies of 22 transition metals missed by 0.4 eV per atom on average, and a compound carries its elements' errors in proportion.", "The formation energy is relative to bcc Li, fcc Sr (ferromagnetic in r²SCAN, unlike the real metal; the moments lower that metal by about 8 meV per Sr atom), fcc Au and O₂ molecules.", "Our list of phases has no other structure of this formula, so none was compared.", "In our tests on compounds of Rh, Ir, Pd, Pt or Au with oxygen or a halogen, the gap in r²SCAN was typically 30 to 50% narrower than HSE06's, which may itself be too wide."], "values": {"formation_energy_eV_per_atom": -2.101, "energy_above_hull_meV_per_atom": 0, "cohesive_energy_eV_per_atom": 4.59, "band_gap_eV": 2.53, "gap_is_direct": false, "least_direct_gap_eV": 2.55, "density_g_per_cm3": 6.19, "volume_Å3_per_atom": 13.72, "magnetic_order": "none", "formation_energy_with_spin_orbit_eV_per_atom": -2.121, "band_gap_with_spin_orbit_eV": 2.54, "least_direct_gap_with_spin_orbit_eV": 2.56, "dimensions_of_bonding": 3, "is_polar": false, "nearest_neighbours_Å": {"Au–O": 2.01, "Li–O": 2.27, "Sr–O": 2.47}, "neighbours": {"Li": "6 O at 2.27 Å [distorted LiO₆ trigonal prism]", "Sr": "8 O at 2.47 to 2.77 Å", "Au": "6 O at 2.01 Å [AuO₆ octahedron]", "O": "1 Au at 2.01 Å, 1 Li at 2.27 Å and 4 Sr at 2.47 to 2.77 Å"}, "shortest_distances_of_other_pairs_Å": {"Li–Au": 2.8, "Sr–Au": 3.24, "Li–Sr": 3.47, "Sr–Sr": 3.62}, "lowest_mixture_of_other_formulas": [{"formula": "Sr5Au2O8", "space_group": "I4/mmm", "share_of_atoms": 0.545, "formation_energy_eV_per_atom": -2.2, "structure_is_from": "the Materials Project"}, {"formula": "SrO2", "space_group": "C2/c", "share_of_atoms": 0.273, "formation_energy_eV_per_atom": -2.097, "structure_is_from": "OQMD"}, {"formula": "Li5AuO4", "space_group": "C2/m", "share_of_atoms": 0.182, "formation_energy_eV_per_atom": -1.664, "structure_is_from": "the Materials Project"}], "energy_above_that_mixture_meV_per_atom": -27}, "structure": {"cell": {"a": 9.657, "c": 11.214}, "sites": [["Li", "6a", 0, 0, 0.25], ["Sr", "18e", 0.3597, 0, 0.25], ["Au", "6b", 0, 0, 0], ["O", "36f", 0.0225, 0.1768, 0.3927]], "relaxed_in": "r²SCAN", "before_relaxation": {"source": "a calculated one from the Open Quantum Materials Database", "space_group": "R-3c", "cell": {"a": 9.673, "c": 11.228}, "sites": [["Li", "6a", 0, 0, 0.25], ["Sr", "18e", 0.3605, 0, 0.25], ["Au", "6b", 0, 0, 0], ["O", "36f", 0.0234, 0.1786, 0.3914]]}}, "notes_on_the_results": {"notes": ["Through its 6 O, Li shares faces with 2 Au, edges with 9 Sr, and corners with 6 Sr. Through its 8 O, Sr shares faces with 4 Sr and 2 Au, edges with 3 Li and 4 Sr, and corners with 2 Li, 4 Sr and 2 Au. Through its 6 O, Au shares faces with 2 Li and 6 Sr, and corners with 6 Sr.", "The SrO₂ in the mixture lies 9 meV per atom below a measured form, which is in space group I4/mmm (COD 1010114).", "The relaxed crystal is itself among the listed phases, one from OQMD.", "No moments survive from a start with parallel spins.", "The band gap is indirect, from the zone-boundary point k = (0.5, 0.5, 0) to Γ. The least direct gap lies at Γ. Here k is in the reciprocal axes of the conventional cell."]}, "run_times": {"relaxation_and_ground_state": ["The learned potential PET-MAD, first guess at the structure, which DFT may not use (22 atoms): 12 s on 4 vCPUs (AMD EPYC).", "Our DFT code, r²SCAN single point, 3 runs (22 atoms): from 8 s (3×3×3 k-mesh) to 18 s (128 k-points) on 4 vCPUs (AMD EPYC), summing to 41 s.", "Our DFT code, r²SCAN relaxation (22 atoms, 32 k-points, 5 steps): 16 s on 4 vCPUs (AMD EPYC).", "Our DFT code, r²SCAN single point with band energies (22 atoms, 32 k-points, bands at 42 k-points): 8 s on 16 vCPUs (AMD EPYC).", "Our DFT code, r²SCAN single point with band energies, 2 runs (22 atoms, 32 k-points): 13 s (bands at 20 k-points) and 15 s (bands at 19 k-points) on 4 vCPUs (AMD EPYC).", "Our DFT code, r²SCAN+SOC single point with band energies (22 atoms, 3×3×3 k-mesh, bands at 9 k-points): 10 s on 16 vCPUs (AMD EPYC).", "Together these used 11 vCPU-minutes."]}}